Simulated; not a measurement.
{"formula": "Mg14CoAlO16", "space_group": "Pmmm", "property": "effective masses", "method": {"name": "r²SCAN+U without spin–orbit coupling or phonons, as the bare bands' conductivity masses, averaged over each edge's carriers at 300 K", "program": "The DFT code and BoltzTraP2 26.3.1"}, "notes": ["A carrier's mass is the harmonic mean over directions.", "The distance to the next band is the least at one k-point, among the states within 0.1 eV of the edge.", "The moments are held in their order, which a real crystal may have lost at 300 K. Another order, even of nearly the same energy, can halve or double a heavy mass.", "Values are capped at 50 mₑ. A heavier mass is only rough, and the interpolation's noise can make it far too light.", "The calculated cell is nearly 32 copies of a smaller one. That folds the bands, so the next band can be the same one, brought from another wavevector.", "These masses can depend strongly on the U, and with the same U two codes differed by a quarter in one of our tests. Real carriers in such a crystal may hop as small polarons, which are left out.", "The remaining notes are on the crystal's structure and ground state.", "In our tests on oxides, the gap in r²SCAN with a U missed measured ones by 0.5 eV on average, and was about as often too wide as too narrow.", "r²SCAN+U can choose the wrong magnetic order, or give one to a crystal that really has none."], "caution": "Some of these results are doubtful; see the notes after them.", "structure": {"cell": {"a": 4.193, "b": 8.397, "c": 8.416}, "sites": [["Mg", "1a", 0, 0, 0], ["Mg", "1c", 0, 0, 0.5], ["Mg", "2o", 0.5, 0.2537, 0], ["Mg", "2p", 0.5, 0.2504, 0.5], ["Mg", "2s", 0.5, 0, 0.2479], ["Mg", "2t", 0.5, 0.5, 0.2434], ["Mg", "4u", 0, 0.2522, 0.2448], ["Co", "1e", 0, 0.5, 0], ["Al", "1g", 0, 0.5, 0.5], ["O", "1b", 0.5, 0, 0], ["O", "1d", 0.5, 0, 0.5], ["O", "1f", 0.5, 0.5, 0], ["O", "1h", 0.5, 0.5, 0.5], ["O", "2m", 0, 0.2384, 0], ["O", "2n", 0, 0.2644, 0.5], ["O", "2q", 0, 0, 0.2559], ["O", "2r", 0, 0.5, 0.2811], ["O", "4v", 0.5, 0.2512, 0.2511]], "relaxed_in": "r²SCAN+U (U = 2.3 eV on Co)", "starting_structure": "a calculated one from the Materials Project"}, "values": {"electron_mass_mₑ": 0.38, "electron_masses_by_direction_mₑ": {"along a": 0.37, "along b": 0.38, "along c": 0.38}, "electron_density_of_states_mass_mₑ": 0.37, "effective_density_of_conduction_states_at_300_K_per_cm3": 5.7e+18, "distance_to_the_next_conduction_band_of_its_spin_eV": 2.36, "hole_mass_mₑ": 8.1, "hole_masses_by_direction_mₑ": {"along a": 2.9, "along b": "over 50", "along c": "over 50"}, "hole_density_of_states_mass_mₑ": 9.2, "effective_density_of_valence_states_at_300_K_per_cm3": 7e+20, "distance_to_the_next_valence_band_of_its_spin_eV": 0.16}, "ground_state": {"method": "r²SCAN+U", "program": "dft", "energy_above_hull_meV_per_atom": 62, "magnetic_order": "antiferromagnetic"}, "notes_on_the_results": {"notes": ["Holes: 2.85 mₑ along a, 50.0 along b and over 76000 along c, with a harmonic mean of 8.08. Their density-of-states mass, with all bands and valleys, is 9.18 mₑ. At the edge's own wavevector, the next band of its spin lies 0.18 eV lower. Among the states within 0.1 eV of the edge, that vertical distance falls to about 0.16 eV.", "The remaining notes are on the crystal's structure and ground state.", "The lowest calculated mixture of competing phases rests on the fitted energy of Co, with which that metal's compounds are usually off by 0.1 eV for each of its atoms, and seldom by over 0.3. Alloys and other metal-rich compounds of Co are left out in r²SCAN+U, and one of them might lower the mixture."], "on_the_method": {"known_error": "We have no test on magnets or on bands as narrow as its holes', whose masses depend strongly on the functional and the U, and whose real carriers often hop as small polarons."}}, "run_times": {"this_property": ["r²SCAN+U single point with band energies, 7 runs (64 atoms, 96 k-points, spin-polarised): from 26 s (bands at 1 k-point) to 6.3 min (bands at 320 k-points) on 16 vCPUs (AMD EPYC), summing to 19 min.", "BoltzTraP2, band interpolation and Boltzmann transport (64 atoms, 8 bands, 232 irreducible k-points): 8 s on 4 vCPUs (AMD EPYC).", "Together these used 5.1 vCPU-hours."]}}